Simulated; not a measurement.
{"formula": "Rb3BaMg2Cl9", "space_group": "P-3m1", "property": "orbital make-up of the electronic states", "method": {"name": "r²SCAN+rVV10, with Löwdin's projections of the states", "program": "our DFT code", "known_error": "In our tests on 61 crystals, our DFT code and VASP agreed within 0.05 eV on a centre and 1 point on a share nine times in ten, but another choice of orbitals often changes a share by 10 to 60% of itself, and typically moves a centre by 0.1 eV, or by 0.3 for an early metal's d and 0.7 for a metal's p."}, "notes": ["Our DFT code projects the states on free atoms' orbitals, made orthogonal by Löwdin's method, and our own script averages over energy, so counts and shares are approximate.", "A shell's centre is the mean energy of the middle 80% of its filled states, over all its element's atoms, and its marks are the means around their 10% and 90% points. Its count includes its share of the bonds, so a formally empty shell has one too.", "Energies are from the valence-band top, and states are counted down to −17 eV. A shell may have gaps between its marks, so its centre is a mean and needn't be a level. Weight in a distant band can pull a mark far out, and the centre too.", "The shares of the highest filled and the lowest empty state are means over any states that are degenerate with them. Those within 0.3 eV can differ, since a flatter band nearby can outweigh that state.", "The empty d shell of Ba is projected on for the shares, and not for the counts.", "The d shell of Ba is wide enough to take in part of the neighbours' states, so its weight in the filled states can be too high.", "These states are calculated without spin–orbit coupling, which would split Ba 5p and Rb 4p.", "The remaining notes are on the crystal's structure and ground state.", "The gap of a halide in r²SCAN+rVV10 is typically 25 to 35% too narrow, by our tests."], "caution": "Some of these results are doubtful; see the notes after them.", "structure": {"cell": {"a": 7.229, "c": 9.786}, "sites": [["Rb", "1a", 0, 0, 0], ["Rb", "2d", "1/3", "2/3", 0.2698], ["Ba", "1b", 0, 0, 0.5], ["Mg", "2d", "1/3", "2/3", 0.8499], ["Cl", "3e", 0.5, 0, 0], ["Cl", "6i", 0.1729, 0.8271, 0.7075]], "relaxed_in": "r²SCAN+rVV10", "starting_structure": "a calculated one from the Alexandria database"}, "values": {"filled_shells": {"Rb 4p": {"electrons_per_atom": 6.0, "centre_eV": -8.76, "lower_mark_eV": -8.9, "upper_mark_eV": -8.5}, "Ba 5p": {"electrons_per_atom": 6.0, "centre_eV": -10.46, "lower_mark_eV": -11.3, "upper_mark_eV": -9.8}, "Cl 3p": {"electrons_per_atom": 5.8, "centre_eV": -1.17, "lower_mark_eV": -2.5, "upper_mark_eV": -0.3}}, "shares_within_0.3_eV_of_the_valence_band_top_percent": {"Cl 3p": 99, "the rest": 1}, "shares_within_0.3_eV_of_the_conduction_band_bottom_percent": {"Ba 5d": 20, "Cl 3p": 4, "the rest": 75}, "shares_of_the_highest_filled_state_percent": {"Cl 3p": 100}, "shares_of_the_lowest_empty_state_percent": {"Ba 5d": 17, "Cl 3p": 2, "the rest": 81}}, "ground_state": {"method": "r²SCAN+rVV10", "program": "our DFT code", "energy_above_hull_meV_per_atom": 67, "magnetic_order": "none"}, "notes_on_the_results": {"notes": ["The highest energy at which Rb 4p holds most of the states is −8.48 eV, and the next band begins 4.60 eV above that. The highest energy at which Ba 5p holds most of the states is −10.28 eV, and the next band begins 1.30 eV above that.", "The rest of the states lies in shells that aren't named, such as most elements' outer s, or in no orbital, as between the atoms. At the conduction-band bottom it is so large that the named shells are a poor description. Most metals' empty p shells aren't projected on, so their neighbours' counts and shares take in part of that weight."]}, "run_times": {"this_property": ["Our DFT code, r²SCAN+rVV10 single point with density of states, 2 runs (15 atoms, 48 k-points, 486-point k-mesh for the density of states): 34 to 39 s each on 16 vCPUs (Intel Xeon).", "Of these, the runs added for the analysis of the shells (methods run: r²SCAN+rVV10) used 9.1 vCPU-minutes.", "Of these, the runs added for the analysis of the band edges (methods run: r²SCAN+rVV10) used 10 vCPU-minutes.", "A calculation may also rest on runs that weren't added for it."]}}